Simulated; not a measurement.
{"formula": "CaCuAs", "space_group": "P6_3/mmc", "property": "dielectric response", "method": {"name": "r²SCAN perturbation theory, at 0 K", "program": "dft", "known_error": "In our tests against measurements, in r²SCAN, electronic permittivities over 5, in transition metals' compounds, were typically 16% too high (12 crystals), and static ones from 20 to 40 were 16% off (20, mostly measured at room temperature)."}, "notes": ["Our six compounds of Cu had electronic permittivities 15 to 38% too high.", "The indices and the reflectance, at normal incidence, hold well below the gap and above the vibrations, and the polarisability is by Clausius and Mossotti's relation. A single permittivity is a mean over directions, and the single index and the reflectance follow from the mean electronic permittivity. The principal indices are listed lowest first, and the birefringence is their spread.", "Tensors have x along a and y in the plane of a and b, and a Born tensor is that of the atom at its site's listed position, with a row for each direction of the field.", "The listed frequencies are harmonic, at Γ and transverse, with each degenerate set given once. Stability away from Γ wasn't calculated."], "caution": "Some of these results are doubtful; see the notes after them.", "values": {"static_permittivity": 20.8, "electronic_permittivity": 12.6, "ionic_permittivity": 8.13, "refractive_index": 3.55, "principal_refractive_indices": [3.219, 3.711, 3.711], "birefringence": 0.492, "reflectance_below_the_gap": 0.315, "electronic_polarisability_Å3_per_formula_unit": 11.3, "static_permittivity_tensor": [[19.9, 0, 0], [0, 19.9, 0], [0, 0, 22.4]], "electronic_permittivity_tensor": [[13.8, 0, 0], [0, 13.8, 0], [0, 0, 10.4]], "born_charges_e": [{"site": "Ca", "mean": 2.49, "tensor": [[2.29, 0, 0], [0, 2.29, 0], [0, 0, 2.89]]}, {"site": "Cu", "mean": 0.43, "tensor": [[0.62, 0, 0], [0, 0.62, 0], [0, 0, 0.05]]}, {"site": "As", "mean": -2.93, "tensor": [[-2.91, 0, 0], [0, -2.91, 0], [0, 0, -2.95]]}], "infrared_active_frequencies_cm-1": [99, 164, 176, 223], "permittivity_that_each_adds": [1.64, 2.89, 2.39, 1.22], "other_optical_frequencies_cm-1": [82, 106, 135, 146, 226, 250], "highest_polar_longitudinal_frequency_cm-1": 243}, "structure": {"cell": {"a": 4.158, "c": 7.945}, "sites": [["Ca", "2a", 0, 0, 0], ["Cu", "2c", "1/3", "2/3", 0.25], ["As", "2d", "1/3", "2/3", 0.75]], "relaxed_in": "r²SCAN", "starting_structure": "a calculated one from the Materials Project"}, "ground_state": {"method": "r²SCAN", "program": "dft", "energy_above_hull_meV_per_atom": 0, "magnetic_order": "none"}, "notes_on_the_results": {"notes": ["The k-mesh may be coarse for the vibrations. It wasn't refined further, since a small error in their forces would change the static permittivity by under 4%.", "The least direct gap is only 0.90 eV in r²SCAN, whose gaps are usually too narrow, so the electronic permittivity and the figures that follow from it may be too large. In our tests r²SCAN's ε∞ was 7% above measurement in GaAs, but 29% in Cu₂O, whose band edge has d states.", "Of the 8.13 that the ions add to the mean permittivity, 2.89 comes from the vibration at 164 cm⁻¹ (kinetic energy 76% Ca and 16% Cu), 2.39 from that at 176 cm⁻¹ (78% Ca, 12% As and 11% Cu) and 1.64 from that at 99 cm⁻¹ (54% Cu and 46% As). The polar vibrations' mean frequency, weighted by what each adds and taken over inverse squares, is 147 cm⁻¹.", "The lowest optical vibration's kinetic energy is 51% Cu and 49% As, and the highest one's 100% Ca.", "With so narrow a gap the electronic permittivity can be far off.", "The structure's symmetry forbids piezoelectricity.", "The remaining notes are on the crystal's structure and ground state.", "In r²SCAN, a gap as narrow as this crystal's is often half the real one, or less."]}, "run_times": {"this_property": ["r²SCAN DFPT Γ-point phonons, permittivity and Born charges with their ground state (6 atoms, 256 k-points, 256-point k-mesh for the density and further k-points of its own for the field's response): 41 s on 16 vCPUs (AMD EPYC)."]}}